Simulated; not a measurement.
{"formula": "IrTaO4", "space_group": "I4_1md", "property": "pair of antisites", "of": {"defect": "Ir and Ta on each other's sites", "charge": 0}, "method": {"name": "r²SCAN supercell, relaxed in a fixed cell", "program": "dft", "known_error": "It wasn't checked against measurement; in our tests larger cells changed it by up to 0.52 eV, and may change it by more where the two atoms aren't neighbours or leave their sites."}, "notes": ["Two nearby atoms of unlike elements, from among Ir and Ta, were exchanged in a supercell of 96 atoms that repeats every 11.3 Å, and all atoms were relaxed in the fixed cell.", "Only the neutral defect was calculated, though in a crystal with a gap a charged one may cost less.", "The values leave out spin–orbit coupling.", "The remaining notes are on the crystal's structure and ground state.", "In our tests on compounds of Rh, Ir, Pd, Pt or Au with oxygen or a halogen, the gap in r²SCAN was typically 30 to 50% narrower than HSE06's, which may itself be too wide.", "With spin–orbit coupling a gap in r²SCAN is usually too narrow, so it needn't be nearer the real one than the gap without."], "values": {"energy_to_exchange_two_nearby_atoms_eV": 0.1}, "structure": {"cell": {"a": 6.756, "c": 5.97}, "sites": [["Ir", "4a", 0, 0, 0], ["Ta", "4a", 0, 0, 0.4809], ["O", "8b", 0, 0.1978, 0.7387], ["O", "8b", 0, 0.2054, 0.2591]], "relaxed_in": "r²SCAN", "starting_structure": "a calculated one from the Alexandria database"}, "ground_state": {"method": "r²SCAN", "program": "dft", "energy_above_hull_meV_per_atom": 95, "magnetic_order": "none"}, "notes_on_the_results": {"notes": ["The cheapest pair is Ir–Ta (2.87 Å), whose exchange takes 0.10 eV.", "The mean distance to the atoms that were nearest to each site goes from 2.04 to 2.00 Å with Ta on Ir's site (6 O, which end at 1.91 to 2.09 Å) and from 2.00 to 2.05 Å with Ir on Ta's site (6 O).", "The crystal's gap in r²SCAN is 1.40 eV, and the swap leaves no level deep in it, and no free electrons or holes.", "A learned potential (PET-OMat) gave DFT its first guesses, and found no other low minimum by pushing the atoms around this pair, leaving aside any in which it goes back. Also relaxed: Ir–Ta (3.10 Å), 0.45 eV higher."]}, "run_times": {"this_property": ["The learned potential PET-OMat, relaxations of a supercell with an antisite pair (96 atoms, 2 defect positions): 72 s on 16 vCPUs (AMD EPYC).", "r²SCAN relaxation in a fixed cell, 3 runs (96 atoms, 4 k-points): from 23 s (6 steps) to 37 s (9 steps) on 16 vCPUs (AMD EPYC), summing to 84 s.", "r²SCAN single point, 6 runs (96 atoms): from 25 s (4 k-points, spin-polarised) to 47 s (3×3×3 k-mesh) on 16 vCPUs (AMD EPYC), summing to 3.2 min.", "r²SCAN single point, 2 runs (12 atoms): 3 s (32 k-points) and 9 s (6×6×6 k-mesh) on 4 vCPUs.", "Together these used 94 vCPU-minutes.", "Its runs, timed or not, include those on the perfect crystal."]}}